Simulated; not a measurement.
{"fragment": "CCHCHC", "formula": "C4H2", "face": "Ru(10-11)", "about": "Part of a network of reactions for the thermal atomic layer deposition of Ru on itself. The slab was cut from the crystal at rev-vdW-DF2's lattice (a = 2.711, c = 4.276 Å), and is 6.5 Å thick, with its lowest 50% of atoms held. In rev-vdW-DF2 its surface energy is 10% above that of the lowest face that was tried, (0001). In rev-vdW-DF2's tests of this slab with Cl, CO and an adatom, a finer k-mesh than the energies' moved an energy of adsorption by up to 0.02 eV (1.0%), a wider cell (where the site was the same) by 0.008 eV (0.4%), and more held layers by 0.09 eV (4.8%), where the percentages are of those energies' mean size.", "method": "Plane-wave PAW DFT. rev-vdW-DF2 made the structures and vibrations, from starts that learned potentials proposed, and r²SCAN+rVV10, optB88-vdW and RPBE are single points on those structures. optB88-vdW is close kin to rev-vdW-DF2, so their agreement shows little, and RPBE has no dispersion, so it binds large fragments too weakly. A star marks what is adsorbed. Each fragment is alone in its cell on a clean face, where a film that grows is crowded and rough. Energies are electronic, with no zero-point energy unless they say so. The slab is Ru56, with its lowest 28 atoms held, in a cell of 0.93 nm² by 22.5 Å, with a dipole correction. Its k-mesh is 2×2 shifted for structures and 3×3 for energies, which are extrapolated from a Gaussian smearing of 0.2 eV. Each energy had a search for lower electronic states. rev-vdW-DF2's also tested for a magnet, and the other methods have spin only where it found one. Free molecules and solids were relaxed in rev-vdW-DF2 too, in cells and meshes of their own, and each method has one cutoff for them and the slab. Atoms count as bonded within 1.22 times the sum of their covalent radii plus 0.1 Å, and hollows of different stacking aren't told apart. Wavenumbers are with the slab held still, so by the reduced mass the stretch of a bond to one of its atoms is too low, by up to about half where that atom is much the lighter.", "search": "The learned potential PET-MAD relaxed 112 starts, which were made by docking it at random sites. It then tried 64 changes to the lowest. Another learned potential relaxed 144 more starts. DFT relaxed 3 of the proposed structures.", "known_errors": ["Against 9 binding energies of H, O and small molecules on Ru, Rh and Ir, derived from measurements, the mean absolute error was 0.33 eV (29% of the mean size) in rev-vdW-DF2, 0.49 (43%) in r²SCAN+rVV10, 0.33 (29%) in optB88-vdW and 0.29 (25%) in RPBE. In rev-vdW-DF2, all of them were too strong. RPBE's error is mostly that of NH₃ and two alkanes, which it binds too weakly or not at all. In rev-vdW-DF2, 7 differences between them of over 0.2 eV (0.61 on average) were 25% off, and 100% had the right sign. So rev-vdW-DF2 missed our pass mark (0.2 eV and 25%, with differences under 50% off and 85% right in sign). Trends between faces are barely tested. No measured case had a halogen, a precursor or a large ligand, or was on Mo or a compound.", "A random 75 early fragments were searched again, about three times as hard and from another seed. In rev-vdW-DF2 that found a state over 0.1 eV lower (3% of a mean formation energy) in 6 of them, by at most 0.8 eV. The larger ones among them had had about 50 to 65 starts on PET-MAD, where later ones have 112."], "first_starts_that_became_something_else_on_PET-MAD": {"CCHCC* + H*": 2, "CHCCHC*": 2, "CHCHCC*": 1}, "formation_energy_eV": {"reaction": "4 CH4(g) → CCHCHC* + 7 H2(g)", "rev-vdW-DF2": 2.81, "r²SCAN+rVV10": 3.18, "optB88-vdW": 3.04, "RPBE": 4.29, "range": "1.48 eV, 44% of their mean size (0.37 eV without RPBE)", "signs": "agree"}, "in_rev-vdW-DF2": {"bonded": "C to 4 Ru (×2); C to 1 Ru (×2)", "bonds_to_the_slab_Å": {"C1–Ru(s)": [2.07, 2.12, 2.21, 2.22], "C2–Ru(s)": [2.28], "C4–Ru(s)": [2.27], "C6–Ru(s)": [2.07, 2.12, 2.22, 2.22]}, "own_bonds_Å": {"C1–C2": 1.44, "C2–H3": 1.09, "C2–C4": 1.44, "C4–H5": 1.09, "C4–C6": 1.44}, "bader_charge_e": -1.11, "bader_charges_e": {"C1": -0.55, "C2": -0.07, "H3": 0.07, "C4": -0.07, "H5": 0.07, "C6": -0.55}, "work_function_eV": {"clean": 5.2, "with_it": 4.7}, "d_band_centre_of_the_bonded_atoms_when_clean_eV": -1.38, "largest_move_of_a_slab_atom_Å": 0.16, "wavenumbers_cm-1": "233 251 283 336 381 406 481 489 735 812 881 1017 1100 1139 1277 1322 3036 3050", "poses_and_their_eV_above_it_on_the_structures_mesh": [["C to 4 Ru (×2); C to 1 Ru (×2)", 0.0], ["C to 4 Ru; C to 1 Ru (×2); C to 3 Ru", 0.19]], "structure_Å": "C1 0.00 0.00 0.92; C2 0.76 0.68 1.94; H3 1.40 0.14 2.64; C4 0.75 2.11 1.94; H5 1.39 2.66 2.65; C6 -0.01 2.78 0.91; Ru(s) 1.37 1.40 -0.13; Ru(s) 1.32 -1.33 -0.25; Ru(s) -1.33 1.39 0.02; Ru(s) -1.33 -1.34 0.07; Ru(s) 1.32 4.12 -0.25; Ru(s) -1.33 4.13 0.06"}, "run_times": ["a search for a fragment's poses with the learned potential PET-MAD (62 atoms): 320 s on 16 vCPUs (AMD EPYC).", "relaxations with a learned potential, and not DFT (62 atoms): 9 s on one shared H100.", "rev-vdW-DF2 relaxation of a slab, 4 runs (56 to 62 atoms): 27 to 100 s each on 16 vCPUs (AMD EPYC, Intel Xeon).", "rev-vdW-DF2 single point on a slab, with a search for lower electronic states, 3 runs (56 to 62 atoms): 19 to 509 s each on 16 vCPUs (AMD EPYC, Intel Xeon).", "r²SCAN+rVV10 single point on a slab, with a search for lower electronic states, 2 runs (56 to 62 atoms): 134 to 162 s each on 16 vCPUs (AMD EPYC).", "optB88-vdW single point on a slab, with a search for lower electronic states, 2 runs (56 to 62 atoms): 45 to 56 s each on 16 vCPUs (AMD EPYC, Intel Xeon).", "RPBE single point on a slab, with a search for lower electronic states, 2 runs (56 to 62 atoms): 31 to 65 s each on 16 vCPUs (AMD EPYC, Intel Xeon).", "rev-vdW-DF2 force constants of an adsorbate by finite differences in the DFT code (62 atoms): 475 s on 16 vCPUs (AMD EPYC)."]}